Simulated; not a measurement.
{"formula": "Y2PdCu3", "space_group": "Fmmm", "property": "plasma frequency and Fermi velocity", "method": {"name": "r²SCAN", "program": "The DFT code and BoltzTraP2 26.3.1", "known_error": "In our tests on 28 metals, its plasma frequencies missed the measured ones by 13% in the median and were mostly too high, most of all in the magnets Fe and FeSn, at 1.7 and 2.6 times the measured."}, "notes": ["BoltzTraP2 interpolated the bands from 2735 irreducible k-points. The sums over the Fermi surface are at 300 K, without spin–orbit coupling. The plasma frequency is Drude's, unscreened. All electrons are taken to have one mean free path λ, which isn't calculated. Correlations that make electrons heavier are left out."], "values": {"plasma_frequency_eV": 4.68, "rms_fermi_velocity_1e5_m_per_s": 4.9, "resistivity_times_mean_free_path_1e-16_ohm_m2": 12.3, "lowest_plasma_frequency_eV": 3.96, "highest_plasma_frequency_eV": 5.08, "resistivity_times_mean_free_path_along_best_axis_1e-16_ohm_m2": 11.0, "resistivity_times_mean_free_path_along_worst_axis_1e-16_ohm_m2": 15.8}, "structure": {"cell": {"a": 7.17, "b": 8.552, "c": 14.631}, "sites": [["Y", "8f", 0.25, 0.25, 0.25], ["Y", "8g", 0.2485, 0, 0], ["Pd", "8i", 0, 0, 0.1661], ["Cu", "8i", 0, 0, 0.3376], ["Cu", "16m", 0, 0.2434, 0.4184]], "relaxed_in": "r²SCAN", "starting_structure": "a calculated one from the Alexandria database"}, "ground_state": {"method": "r²SCAN", "program": "dft", "energy_above_hull_meV_per_atom": 46, "magnetic_order": "none"}, "notes_on_the_results": {"notes": ["The plasma frequency is 5.08 eV along c, 4.91 along b and 3.96 along a, with a root mean square of 4.68. On their own k-mesh, these sums have 0.65 states per eV and atom at the Fermi level.", "The resistivity times λ is 11.0 × 10⁻¹⁶ Ω m² along c, 11.2 along b and 15.8 along a, with a harmonic mean of 12.3."]}, "run_times": {"this_property": ["r²SCAN single point with band energies, 13 runs (12 atoms, 192 k-points): from 13 s (bands at 65 k-points) to 68 s (bands at 684 k-points) on 16 vCPUs, summing to 8.1 min.", "BoltzTraP2, band interpolation and Boltzmann transport, 5 runs (12 atoms, 8 bands): from 4 s (65 irreducible k-points) to 40 s (2,735 irreducible k-points) on 4 vCPUs (Intel Xeon), summing to 64 s.", "Together these used 2.2 vCPU-hours."]}}